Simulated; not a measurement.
{"property": "XPS core-level shifts at a defect", "host": "silicon", "formula": "Si", "space_group": "Fd-3m", "defect": "Zn on a site of Si next to an interstitial O", "symbol": "Zn_Si–O_i(0)", "charge": 0, "series": ["Core-level shifts of Zn in silicon", "Core-level shifts of O in silicon", "Core-level shifts of the host's atoms around a guest on a site of Si next to an interstitial O in silicon"], "method": "Every value is calculated by DFT, and not measured, in the plane-wave PAW program VASP 6.6.1. The cell has 216 sites, on a lattice from r²SCAN in our DFT code, with one mean-value k-point, a cutoff of 410 eV, a finer grid for the density than usual and the PAW files O, Si_GW and Zn. The start is the lowest state of this charge in an earlier search of many sites, shapes and spins, in r²SCAN and HSE06. Its relaxation is in the meta-GGA r²SCAN, as a closed shell. That state's bonds, charges and core levels are used to choose at most three atoms, within 5.5 Å of the defect. On that structure, r²SCAN, the screened hybrid HSE06 and the GGA PBEsol give each one's binding energy as the difference of two total energies (ΔSCF), without and with a whole core hole. Its electron leaves the cell, the valence electrons relax, and the atoms and the other core electrons are held. The hole has no spin, and there is no spin–orbit coupling. Such an energy holds a constant of the PAW file, so only its shift is given, from a reference in the same supercell. Our own code aligns each cell with the perfect one by its far atoms' core levels, and takes out the potential of a charged defect's images, as Kumagai and Oba's point charges (Phys. Rev. B 89, 195205) in the crystal's calculated static permittivity. The warm-ups start from neutral atoms' density, which in a charged cell draws a harmless warning from VASP's mixer (BRMIX).", "definitions": "A positive shift is to a higher binding energy. It's that between two peaks of one sample, with one Fermi level, in the limit of few defects. A defect that moves the Fermi level also moves all the peaks together, which isn't counted. A charged defect's own potential is counted, with no screening by free carriers or by a nearby defect of the other sign. The initial-state part is from the Kohn–Sham core level in the ground state, and the screening part is the rest, which is negative where the electrons screen the hole better than at the reference. The final state is the one that an SCF with a closed shell reached, and there are no satellites, widths or intensities. Few atoms lie beside a dilute defect, so a shift doesn't show that its peak could be seen. A small v is a vacancy.", "lab_check": "This method missed its lab check, whose mark was a mean miss of 25%. On 36 shifts of a host's atom with one or two known bonds changed, r²SCAN's mean miss was 0.63 eV, or 56% of the measured shifts' mean size (59% in HSE06 and 52% in PBEsol). Of the 34 that were measured at 0.3 eV or more, it gave 33 the right sign and 1 almost no shift, but it gave the smaller shift of Si–H in silicon the wrong sign. All are lines of O, C, Si, Ge or As, so no metal's line was checked, and none was measured at a lone defect in a bulk crystal. They are of the same bond at a surface, at an interface or in a film, where its strain, screening and charge differ. Our shift was too large in 13 of the 14 where our defect was charged (mostly O–H), and too small in 15 of the 22 where it was neutral. On 6 shifts between two forms of a guest, mostly in heavily doped or implanted samples, r²SCAN's mean miss was 2.55 eV (89%), with every sign right. Most of that miss is from two shifts in SiO₂ between forms of opposite charge, which it made about 2.5 times too large.", "known_error": "In our tests in r²SCAN, a cell about twice as large moved 35 shifts at 16 charged defects by a mean 0.02 eV (1.5% of their mean size) and at most 0.08, and 12 shifts at 6 neutral ones by a mean 0.04 eV (6%) and at most 0.15, at a deep defect in silicon. A cutoff of 600 eV with harder PAW files for the light elements moved 20 shifts by a mean 0.01 eV (0.7%). Like atoms' core levels in the perfect cells differ by up to 0.04 eV, and mostly by under 0.01, so a shift of under 0.1 eV means little. Searching 61 defects again, with three times the random moves, found a lower state at 7 of their 183 stable charges (4%).", "notes": ["With one k-point, atoms that should be alike beside a deep defect in silicon can differ in their places and shifts, and the most shifted of them is the one given. ", "In our tests on a few gas molecules, the frozen core of this PAW file for Si made Si 2p shifts about 10% larger than all-electron ΔSCF's in PySCF with bonds to F or Cl, and about 20% with bonds to O."], "lines": [{"line": "Zn 2p", "atom": "Zn1", "which": "the defect's own Zn", "neighbours_in_r²SCAN": "1 O at 2.05 Å and 2 Si at 2.27 Å", "against": "the line of Zn_Si(-2) in the same crystal", "shift_eV": {"r²SCAN": 1.62, "HSE06": 1.66, "PBEsol": 1.38}, "agreement_between_methods": "The three methods agree on the sign. They span 0.28 eV, or 18% of their mean size.", "parts_in_r²SCAN_eV": {"initial_state": 0.88, "screening": 0.74}, "alignment_and_images_included_in_r²SCAN_eV": 0.44, "reference_sites_in_r²SCAN": [{"neighbours": "4 Si at 2.34 Å"}]}, {"line": "O 1s", "atom": "O2", "which": "the defect's own O", "neighbours_in_r²SCAN": "2 Si at 1.73 Å and 1 Zn at 2.05 Å", "against": "the line of O_i(0) in the same crystal", "shift_eV": {"r²SCAN": 0.68, "HSE06": 0.74, "PBEsol": 0.63}, "agreement_between_methods": "The three methods agree on the sign. They span 0.11 eV, or 16% of their mean size.", "parts_in_r²SCAN_eV": {"initial_state": 1.13, "screening": -0.45}, "alignment_and_images_included_in_r²SCAN_eV": -0.02, "reference_sites_in_r²SCAN": [{"neighbours": "2 Si at 1.61 Å"}]}, {"line": "Si 2p", "atom": "Si4", "which": "the Si whose bonds the defect changes most, or one of several such, which is on or near a site of its own, 1.7 Å from the nearest part of the defect", "neighbours_in_r²SCAN": "1 O at 1.73 Å and 3 Si at 2.33 to 2.48 Å", "against": "the line of Si in the perfect crystal", "shift_eV": {"r²SCAN": 1.23, "HSE06": 1.27, "PBEsol": 1.09}, "agreement_between_methods": "The three methods agree on the sign. They span 0.18 eV, or 15% of their mean size.", "parts_in_r²SCAN_eV": {"initial_state": 1.08, "screening": 0.15}, "alignment_and_images_included_in_r²SCAN_eV": -0.01, "reference_sites_in_r²SCAN": [{"neighbours": "4 Si at 2.36 Å"}]}], "structure_in_r²SCAN": {"shape": "One Zn lies 0.83 Å from a 4-fold site of Si, with 1 O at 2.05 Å and 2 Si at 2.27 Å. One O lies between the sites, with 2 Si at 1.73 Å and 1 Zn at 2.05 Å. Those two atoms are 2.05 Å apart.", "largest_force_eV_per_Å": 0.03, "triplet_above_the_closed_shell_at_this_structure_and_k_point_eV": 1.07, "nearest_and_most_shifted_atoms": {"columns": "atom, x, y and z (Å from the defect's middle), and initial-state shift (eV; O 1s, Si 2p and Zn 2p) from its own site in the perfect crystal, or for one of the defect's own atoms from its reference", "rows": ["Zn1 0.001 0.002 -1.023 +0.88", "O2 -0.001 -0.001 1.024 +1.13", "Si3 -1.190 1.189 1.414 +1.07", "Si4 1.190 -1.190 1.414 +1.08", "Si5 1.529 1.527 -1.719 -0.63", "Si6 -1.528 -1.528 -1.715 -0.60", "Si7 0.059 2.758 2.604 -0.04", "Si8 2.759 0.058 2.604 -0.04", "Si9 -2.761 -0.059 2.604 -0.05", "Si10 -0.058 -2.761 2.604 -0.05", "Si11 0.047 2.776 -3.006 -0.12", "Si12 -2.774 -0.045 -3.005 -0.11", "Si13 2.777 0.046 -3.006 -0.12", "Si14 -0.044 -2.775 -3.005 -0.11", "Si15 -1.396 -1.397 3.971 -0.01", "Si16 1.398 1.397 3.973 -0.02", "Si17 -2.529 2.530 -0.179 +0.31", "Si18 2.531 -2.530 -0.179 +0.31", "Si19 1.379 4.138 -4.345 -0.13", "Si20 4.139 1.378 -4.345 -0.13"]}, "references": {"O_i(0)": "One O lies between the sites, with 2 Si at 1.61 Å. Of the host's other atoms, these have drawn apart: Si–Si from 2.36 to 3.21 Å.", "Zn_Si(-2)": "One Zn lies on a 4-fold site of Si, with 4 Si at 2.34 Å."}, "primitive_cell_Å": ["0.0000 2.7221 -2.7221", "-2.7221 -2.7221 0.0000", "0.0000 2.7221 2.7221"], "supercell_matrix": [[-3, -6, -3], [-3, 0, 3], [-3, 0, -3]], "nearest_image_Å": 16.3}, "run_times": ["r²SCAN relaxation in VASP, with core levels and a triplet's single point, 3 runs (216 to 217 atoms): 1,390 to 1,733 s each on 16 vCPUs (AMD EPYC, Intel Xeon).", "r²SCAN relaxation of the perfect cell in VASP, with core levels (216 atoms): 643 s on 16 vCPUs (AMD EPYC).", "r²SCAN single point in VASP, and its Bader charges in critic2 (216 atoms): 1,472 s on 16 vCPUs (AMD EPYC).", "r²SCAN single points without a core hole and with each, in VASP, from a semilocal warm-up, 4 runs (216 to 217 atoms): 660 to 2,570 s each on 16 vCPUs (AMD EPYC, Intel Xeon).", "HSE06 single point without a core hole, in VASP, from a semilocal warm-up, 4 runs (216 to 217 atoms): 1,165 to 2,817 s each on 16 vCPUs (AMD EPYC, Intel Xeon).", "HSE06 single point with a core hole, in VASP, from a semilocal warm-up, 6 runs (216 to 217 atoms): 1,330 to 1,940 s each on 16 vCPUs (AMD EPYC, Intel Xeon).", "PBEsol single points without a core hole and with each, in VASP, from a semilocal warm-up, 4 runs (216 to 217 atoms): 422 to 1,095 s each on 16 vCPUs (AMD EPYC).", "PBEsol single point without a core hole, in VASP, from a semilocal warm-up (216 atoms): 143 s on 16 vCPUs (Intel Xeon)."]}